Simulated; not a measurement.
{"formula": "Mg5Pd2AuIn2", "space_group": "P4/mbm", "property": "Mössbauer parameters", "of": {"nucleus": "197Au"}, "method": {"name": "r²SCAN", "program": "dft", "known_error": "Those of linear gold(I) were 11 to 38% too small, and those of square-planar gold(III) up to 1.9 mm/s off, most of all where the measured one is near zero."}, "notes": ["Spin–orbit coupling is left out, which can move the gradients at and beside Au and In. In our tests it moved some heavy elements' by next to nothing, and Bi's in Bi₂Se₃ by over half.", "The line was fitted to shifts from −1.47 to +2.45 mm/s, so one outside that range may be further off."], "values": {"sites": {"Au": {"isomer_shift_mm_per_s": null, "quadrupole_splitting_mm_per_s": -0.46, "Vzz_1e21_V_per_m2": -4.35, "asymmetry": 0, "Vzz_axis": "along c"}}}, "structure": {"cell": {"a": 11.03, "c": 3.234}, "sites": [["Mg", "2c", 0, 0.5, 0.5], ["Mg", "8j", 0.0503, 0.1983, 0.5], ["Pd", "4g", 0.3648, 0.8648, 0], ["Au", "2a", 0, 0, 0], ["In", "4g", 0.1789, 0.6789, 0]], "relaxed_in": "r²SCAN", "starting_structure": "a calculated one from the Alexandria database"}, "ground_state": {"method": "r²SCAN", "program": "dft", "energy_above_hull_meV_per_atom": 81, "magnetic_order": "none"}, "notes_on_the_results": {"notes": ["The parameters are for atoms at rest. Velocities are for the γ ray of 77.3 keV. The splitting has the sign of eQVzz, for the ground level's tabulated quadrupole moment Q of +547 mb (Stone, IAEA, INDC(NDS)-0833, 2021).", "At Au the isomer shift comes out as +5.41 mm/s.", "At Au, a coarser mesh of k-points changes the quadrupole splitting by 0.02 mm/s.", "By Löwdin's projections in the DFT code, Au's d orbitals hold 9.83 electrons, and dxy + dx²−y² − (dxz + dyz)/2 − dz² is +0.01, with z along the axis of Vzz. These counts move charge from anions to cations, so they compare only between sites with like neighbours, and to about 0.03 electron. A positive imbalance makes Vzz more positive, but uneven p orbitals, which aren't counted, often outweigh it.", "The isomer shift is against a source in Pt, from the density at the nucleus by a straight line that is fitted to the measured shifts of 12 sites. It misses those by nearly a fifth of their range, so the shift isn't given as a value."]}, "run_times": {"this_property": ["r²SCAN single point with electric field gradients (20 atoms, 500 k-points): 2.6 min on 4 vCPUs (Intel Xeon).", "r²SCAN single point with electric field gradients on a coarser k-mesh as a check (20 atoms, 256 k-points): 71 s on 4 vCPUs (Intel Xeon).", "r²SCAN single point (20 atoms, 256 k-points): 31 s on 16 vCPUs (Intel Xeon).", "Together these used 24 vCPU-minutes."]}}